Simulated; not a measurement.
{"formula": "MoO3", "space_group": "Pna2_1", "property": "point defect", "of": {"defect": "Sb on Mo's site"}, "method": {"name": "HSE06 supercell at one k-point, with the atoms held where r²SCAN left them after a search in PBEsol, and corrected for its size", "program": "VASP 6.6.1, with our DFT code for the band gap and the permittivities, and pydefect 0.10.1 for the correction"}, "notes": ["Charges from +3 to −1 were calculated, in a supercell of 64 atoms whose images lie 10.6 Å apart. There, at one mean-value k-point, away from Γ, VASP relaxed 17 defect structures with PBEsol, and then, with r²SCAN, the best at each charge that the defect held. A relaxation stops, often at its first step in the second functional, once it is predicted to gain under 4 meV more in the first or 8 meV in the second, and that gain is counted. One that runs out of steps may have up to 50 meV left. The size correction (after Kumagai and Oba) uses a static permittivity of 10 to 125 by axis.", "The remaining notes are on the crystal's structure and ground state.", "The gap in r²SCAN is typically 20 to 30% too narrow, by our tests."], "caution": "Some of these results are doubtful; see the notes after them.", "values": {"stable_charges": null, "transition_levels": null}, "structure": {"cell": {"a": 5.587, "b": 5.423, "c": 7.163}, "sites": [["Mo", "4a", 0.0834, 0.006, 0], ["O", "4a", 0.0083, 0.9309, 0.2479], ["O", "4a", 0.1987, 0.2867, 0.4594], ["O", "4a", 0.2488, 0.271, 0.0362]], "relaxed_in": "r²SCAN", "starting_structure": "a calculated one from the Materials Project"}, "ground_state": {"method": "r²SCAN", "program": "our DFT code", "energy_above_hull_meV_per_atom": 0, "magnetic_order": "none"}, "notes_on_the_results": {"notes": ["VASP then ran HSE06 on five of the defect's structures and on the perfect cell, with the atoms held. Those are the states that were stable in r²SCAN or might become so, and the hybrid hasn't tested any other charge. The valence-band top is the perfect cell's highest level, moved by r²SCAN's step from its k-point to the true top, and the gap of 3.1 eV is HSE06's by our DFT code.", "Its levels in HSE06 aren't settled, since not every run finished soundly.", "Counting from the valence-band top, the study from r²SCAN's energies, in the same gap, has (+3/+2) at 0.01 eV; (+2/−1) at 1.28 eV. Not all of that study's levels are settled.", "These further numbers aren't settled. By HSE06's own states, at +2, +1, 0 and −1, (+2/−1) lies 1.44 eV above the valence-band top.", "The remaining notes are on the crystal's structure and ground state.", "The crystal's relaxation began in space group Pc with 16 atoms in the primitive cell, and ended within 0.03 Å of the higher symmetry of space group Pna2_1."], "on_the_method": {"known_error": "Only two deep acceptors' levels were checked, which were 0.06 and 0.13 eV deeper than measured."}}, "run_times": {"this_property": ["Our DFT code, r²SCAN single point (16 atoms, 48 k-points): 7 s on 4 vCPUs (AMD EPYC).", "Our DFT code, HSE06 single point with band energies (16 atoms, 54 k-points, bands at 3 k-points): 83 s on 16 vCPUs (AMD EPYC).", "Our DFT code, r²SCAN single point with band energies (16 atoms, 96 k-points, bands at 4 k-points): 16 s on 4 vCPUs (AMD EPYC).", "Our DFT code, r²SCAN DFPT Γ-point phonons, permittivity and Born charges with their ground state (16 atoms, 72 k-points, further k-points of its own for the field's response): 53 s on 16 vCPUs (AMD EPYC).", "Our DFT code, r²SCAN DFPT Γ-point phonons with their ground state (16 atoms, 280 k-points): 2.0 min on 16 vCPUs (AMD EPYC).", "pydefect, finite-size charge corrections, 22 runs: 2 to 3 s each on 4 vCPUs (AMD EPYC), summing to 60 s.", "Its runs, timed or not, include those on the perfect crystal, and the semilocal search for the defect's structures."]}}